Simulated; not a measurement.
{"formula": "Gd3AlC", "space_group": "Pm-3m", "property": "vacancy", "of": {"defect": "Al vacancy", "charge": 0}, "method": {"name": "r²SCAN supercell, relaxed in a fixed cell", "program": "dft", "known_error": "In 25 pure metals the vacancy's energy was 0.3 eV from the measured one on average and up to 1.1 eV off; no alloy or metallic compound was checked, and of magnetic compounds only two oxides, whose O vacancies were 0.3 and 0.9 eV too high."}, "notes": ["It is in an antiferromagnetic supercell of 50 atoms that repeats every 11.0 Å.", "In the compound the chemical potential of Al is at most its element's, and wherever it is lower, the vacancy costs less by as much.", "The remaining notes are on the crystal's structure and ground state.", "r²SCAN can choose the wrong magnetic order in a metal."], "caution": "The crystal's structure or ground state is in some doubt; see the notes after the results.", "structure": {"cell": {"a": 4.944}, "sites": [["Gd", "3c", 0, 0.5, 0.5], ["Al", "1a", 0, 0, 0], ["C", "1b", 0.5, 0.5, 0.5]], "relaxed_in": "r²SCAN", "starting_structure": "a calculated one from the Materials Project"}, "values": {"formation_energy_with_its_atom_put_in_its_element_eV": 2.54, "the_same_with_no_atom_moved_eV": 2.8, "element_as": "fcc Al (space group Fm-3m)", "change_of_net_moment_muB": 0.7}, "ground_state": {"method": "r²SCAN", "program": "dft", "energy_above_hull_meV_per_atom": 0, "magnetic_order": "antiferromagnetic"}, "notes_on_the_results": {"notes": ["Relaxing moves the nearest atoms: 12 Gd by 0.09 Å outwards on average.", "A learned potential (PET-OMat) gave DFT its first guess, and found no other low minimum by pushing the atoms around this vacancy.", "The remaining notes are on the crystal's structure and ground state.", "In its magnetic order, a distortion strains the crystal by up to 0.3% and shifts atoms by up to 0.05 Å, which is averaged out in the structure that is given."]}, "run_times": {"this_property": ["The learned potential PET-OMat, relaxations of a supercell with a vacancy (49 atoms, 1 defect position): 26 s on 16 vCPUs (AMD EPYC).", "r²SCAN relaxation in a fixed cell, 2 runs (18 k-points, spin-polarised, 4 steps): 2.4 min (50 atoms) and 2.9 min (49 atoms) on 16 vCPUs (AMD EPYC).", "r²SCAN single point, 2 runs (spin-polarised): 72 s (10 atoms, 720 k-points) and 1.9 min (49 atoms, 18 k-points) on 16 vCPUs (AMD EPYC).", "r²SCAN single point (10 atoms, 90 k-points, spin-polarised): 33 s on 4 vCPUs (AMD EPYC).", "r²SCAN single point (49 atoms, 144 k-points, spin-polarised): 8.9 min on 32 vCPUs (AMD EPYC).", "Together these used 7.1 vCPU-hours.", "Its runs, timed or not, include those on the perfect crystal, but not any shared ones behind its element's energy."]}}